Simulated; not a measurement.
{"formula": "GeS2", "space_group": "I-42d", "property": "point defect", "of": {"defect": "interstitial Ge"}, "method": {"name": "r²SCAN supercell at one k-point, searched from several starting structures in PBEsol, corrected for its size, and set against HSE06's band edges", "program": "VASP 6.6.1, with our DFT code for the band edges and the permittivity, and pydefect 0.10.1 for the correction", "known_error": "This sort of defect wasn't checked systematically, but donors' levels deeper than 0.1 eV were 0.4 eV from measured ones on average, and anion vacancies' 0.6 eV; formation energies were 0.5 eV off for Schottky and Frenkel pairs, nearly all in halides, and a like calculation of neutral oxygen vacancies was 0.8 eV off."}, "notes": ["Charges from +4 to −2 were calculated, in a supercell of 48 atoms whose images lie 11.4 Å apart. There, at one mean-value k-point, away from Γ, VASP relaxed 30 defect structures with PBEsol, and then, with r²SCAN, the best at each charge that the defect held. A relaxation stops, often at its first step in the second functional, once it is predicted to gain under 4 meV more in the first or 8 meV in the second, and that gain is counted. One that runs out of steps may have up to 50 meV left. The size correction (after Kumagai and Oba) uses a static permittivity of 7.5 to 9.0 by axis.", "The remaining notes are on the crystal's structure and ground state.", "The measured crystal that matches it was made under high pressure, and may be only metastable at normal pressure.", "A real form can lie above another if it is made at high pressure or temperature. DFT can also misrank two forms, as r²SCAN puts rutile above anatase, and hcp Co above bcc.", "The gap in r²SCAN is typically 20 to 30% too narrow, by our tests."], "caution": "Some of these results are doubtful; see the notes after them.", "values": {"host_band_gap_eV": 3.7, "stable_charges": [2, 0, -2], "transition_levels": [{"charges": "+2/0", "above_valence_band_eV": 1.82, "below_conduction_band_eV": 1.88}, {"charges": "0/-2", "above_valence_band_eV": 2.67, "below_conduction_band_eV": 1.03}], "formation_energy_with_fermi_level_at_valence_band_top_eV": {"+4": -1.28, "+3": -1.44, "+2": -1.57, "+1": 0.81, "0": 2.07, "-1": 4.85, "-2": 7.42}, "formation_energy_with_fermi_level_in_mid_gap_eV": 2.07, "growth_for_these_energies": {"favours_the_defect": "most", "chemical_potentials_from_elements_at_0_K_eV": {"Ge": 0.0}, "in_equilibrium_with": ["elemental Ge"]}, "opposite_growth": {"chemical_potentials_from_elements_at_0_K_eV": {"Ge": -1.19}, "in_equilibrium_with": ["elemental S"], "adds_to_formation_energy_eV": 1.19}, "capture_of_a_carrier": {"charge_before": -2, "captures": "hole", "zero_phonon_line_eV": 2.57, "relaxation_energy_eV": 0.55, "mean_phonon_energy_meV": 23, "huang_rhys_factor": 24.3, "classical_barrier_to_nonradiative_capture_eV": 1.84, "emission_peak_if_radiative_eV": 2.01, "emission_width_at_300_K_eV": 0.41}}, "structure": {"cell": {"a": 5.676, "c": 9.018}, "sites": [["Ge", "4a", 0, 0, 0], ["S", "8d", 0.2283, 0.25, 0.125]], "relaxed_in": "r²SCAN", "starting_structure": "a measured one from the Crystallography Open Database"}, "ground_state": {"method": "r²SCAN", "program": "our DFT code", "energy_above_hull_meV_per_atom": 7, "magnetic_order": "none"}, "notes_on_the_results": {"notes": ["Aligned by the mean electrostatic potential, HSE06's valence-band top lies 0.39 eV below r²SCAN's, and its conduction-band bottom 0.32 eV above r²SCAN's, whose gap is 2.99 eV with the supercell's settings. Unless it is said below, a deep level stays put while those edges move, so its depth changes by that edge's shift.", "The level (+2/0) takes more than one electron at once (negative U), and there the charge +1 lies 0.56 eV higher. The level (0/−2) takes more than one electron at once (negative U), and there the charge −1 lies 0.11 eV higher.", "At a charge of +2, it has 6 S at 2.59 to 2.93 Å. At a charge of 0, it has 2 S at 2.32 to 2.73 Å and 1 Ge at 2.58 Å, and one S atom has moved 1.2 Å away from it. At a charge of −2, it has 2 S at 2.37 Å and 1 Ge at 2.49 Å, and one S atom has moved 1.1 Å off its site.", "At a charge of +4 it or the atoms near it can rearrange, but the best such structure that was found misses being stable by 0.29 eV where it comes nearest: it has 4 S at 2.32 Å.", "At a charge of −2 the defect can capture a hole from the valence-band top, which frees 2.57 eV. The atoms then move, by 5.6 amu^½ Å in mass-weighted distance, and give 0.55 eV to phonons, so the emission peaks at 2.01 eV. Of that relaxation, 0.11 eV is the correction for the cell's size, mostly for the ions' polarisation beyond it. The motion and its forces are only those within the cell. By the forces that set off that motion, the phonons' mean energy is 23 meV, and so the Huang–Rhys factor is 24. That makes the band 0.26 eV wide at half its height in the cold, and 0.41 eV at 300 K. The two states' parabolas cross 1.8 eV up, which is the classical barrier to capture without light. Any error in HSE06's gap passes into these energies. This capture is at the level (−1/−2), 2.57 eV above the valence-band top and 1.13 eV below the conduction-band bottom. That isn't among the levels above, since the state at a charge of −1 misses being stable by 0.11 eV where it comes nearest. In that state, with one unpaired electron and 71% of the atoms' spin on one Ge and two S, it has 2 S at 2.36 to 2.45 Å and 1 Ge at 2.49 Å, and 2 S atoms have moved 0.6 to 0.8 Å off their sites. Stiff modes rule the phonons' mean energy, so the Huang–Rhys factor is a lower bound. In our tests in GaN, this method's emission peaks were 0.15 to 0.9 eV too low.", "At a charge of 0 and −2 at least one starting structure didn't settle, or rearranged the whole cell, and is left out.", "With the Fermi level less than 0.79 eV above the valence-band top its energy is below zero, so it would form until it had pushed the Fermi level back.", "The size correction reaches 3.9 eV, so the energy at a charge of +4 and +3 is less sure. Each charge's spin was chosen in PBEsol, at a k-point that splits degenerate levels, so a higher one may be the true one. Only the nearest neighbours are listed, so longer bonds may be left out. HSE06 often makes so wide a gap too narrow, by a few tenths of an eV or, in the widest, by over 2 eV, so levels may lie further from one edge or both than is given, and one just inside the true gap may be missed. The edges' error also passes into the formation energies of charged states, and of those with a shallow or localised carrier.", "The remaining notes are on the crystal's structure and ground state.", "Its volume ends 6% larger than in the measured structure from which it began, which is beyond the usual error.", "The crystal lies 7 meV per atom above another structure of this formula, a measured one (COD 2106673) in space group P2_1/c, whose strongest bonds, judged by their lengths, form layers."]}, "run_times": {"this_property": ["Our DFT code, r²SCAN single point (6 atoms, 75 k-points): 5 s on 4 vCPUs (AMD EPYC).", "Our DFT code, HSE06 single point with band energies (6 atoms, 75 k-points, bands at 7 k-points): 40 s on 16 vCPUs (AMD EPYC).", "Our DFT code, r²SCAN single point with band energies (6 atoms, 5×5×5 k-mesh, bands at 4 k-points): 6 s on 4 vCPUs (AMD EPYC).", "Our DFT code, r²SCAN DFPT Γ-point phonons, permittivity and Born charges with their ground state (6 atoms, 75 k-points, further k-points of its own for the field's response): 14 s on 16 vCPUs (AMD EPYC).", "pydefect, finite-size charge corrections, 32 runs: 1 to 3 s each on 4 vCPUs (AMD EPYC), summing to 59 s.", "Its runs, timed or not, include those on the perfect crystal, and any on an element, but not those behind its hull of competing phases."]}}